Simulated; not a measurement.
{"formula": "Na2RuCl6", "space_group": "P2_1/c", "property": "Mössbauer parameters", "of": {"nucleus": "99Ru"}, "method": {"name": "r²SCAN", "program": "dft", "known_error": "In our tests its isomer shifts missed 11 measured ones by 0.06 mm/s on average, of a range of 1.9."}, "notes": ["The parameters are for atoms at rest. Velocities are for the γ ray of 89.4 keV. The coupling is eQVzz, for the excited level's tabulated quadrupole moment Q of +231 mb (Stone, IAEA, INDC(NDS)-0833, 2021).", "The hyperfine field rests on the calculated magnetic order, leaves out its orbital and dipolar parts, which can be as large, and isn't given as a value. In our tests on two oxides, with parallel spins, it was 0.9 and 2.9 times the measured one.", "The isomer shift is against Ru metal, from the density at the nucleus by a straight line that is fitted to the measured shifts of 11 sites. Four of those are complex ions, which we calculated in salts of our own choice. We haven't compared this nucleus's calculated couplings with measured ones.", "The gradients are those of the magnetic state, whose order, uneven filling of the orbitals or slight distortion can give a site a gradient or an asymmetry that the structure's symmetry forbids.", "The gradient at Ru depends on how its open d shell is filled, which spin–orbit coupling, left out here, can change. In our tests on four salts of Fe with nearly degenerate d orbitals, the splittings were mostly 1.6 to 3 times too large.", "The remaining notes are on the crystal's structure and ground state.", "r²SCAN can choose the wrong magnetic order, or give one to a crystal that really has none."], "caution": "The crystal's structure or ground state is in some doubt; see the notes after the results.", "structure": {"cell": {"a": 6.547, "b": 6.86, "c": 11.172, "beta": 122.4}, "sites": [["Na", "4e", 0.3054, 0.1004, 0.7717], ["Ru", "2a", 0, 0, 0], ["Cl", "4e", 0.1081, 0.0268, 0.2361], ["Cl", "4e", 0.2205, 0.713, 0.0552], ["Cl", "4e", 0.3461, 0.1828, 0.0566]], "relaxed_in": "r²SCAN", "starting_structure": "a calculated one from the Alexandria database"}, "values": {"sites": {"Ru": {"isomer_shift_mm_per_s": -0.39, "quadrupole_coupling_mm_per_s": 1.57, "Vzz_1e21_V_per_m2": 20.3, "asymmetry": 0.15, "Vzz_axis": "at 26° to its shortest bond (to Cl)", "contact_hyperfine_field_T": null}}}, "ground_state": {"method": "r²SCAN", "program": "dft", "energy_above_hull_meV_per_atom": 0, "magnetic_order": "antiferromagnetic", "kind_of_order_is_decided_in_this_method": false}, "notes_on_the_results": {"notes": ["At Ru the calculation gives a contact hyperfine field of size 33.3 T.", "By Löwdin's projections, Ru's d orbitals hold 6.54 electrons, and dxy + dx²−y² − (dxz + dyz)/2 − dz² is +0.61, with z along the axis of Vzz. These counts move charge from anions to cations, so they compare only between sites with like neighbours, and to about 0.03 electron. A positive imbalance makes Vzz more positive, but uneven p orbitals, which aren't counted, often outweigh it.", "The remaining notes are on the crystal's structure and ground state.", "The magnetic order is undecided, since the lowest states are too close to rank with confidence.", "The gap depends on the order: in r²SCAN and on the same k-points, another state, with a net moment of 2.0 μB per formula unit, has a gap that is 0.11 eV narrower.", "Without a U, the gap in r²SCAN of a compound with moments on an open d shell can be several times too narrow.", "The ground state leaves out spin–orbit coupling, which is strong on Ru, and can change or remove the moments, and with them the order and any gap."]}, "run_times": {"this_property": ["r²SCAN single point with electric field gradients (36 atoms, 48 k-points, spin-polarised): 51 s on 16 vCPUs (AMD EPYC).", "r²SCAN single point (36 atoms, 48 k-points, spin-polarised): 3.4 min on 16 vCPUs (Intel Xeon).", "Together these used 69 vCPU-minutes."]}}